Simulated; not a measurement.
{"formula": "Cs2HgPdCl6", "space_group": "I4/mmm", "property": "band gap", "method": {"name": "HSE06, without phonons or spin–orbit coupling, but for the values that name the coupling", "program": "dft", "known_error": "We have no test on such crystals, and in our tests on nine compounds of Pd, Pt or Ir without moments, none an oxide, fluoride or chloride, HSE06 missed the measured gap by 0.3 eV on average, either way."}, "notes": ["HSE06's band edges were sought on its k-mesh, at points where the ground state's bands lie at or near their edges, and where its own levels pointed to a narrower gap. So a place that symmetry doesn't fix is usually taken from those bands, and is only rough.", "The change that spin–orbit coupling makes to the gap is from HSE06 made self-consistent with it.", "Coordinates of k are in the reciprocal axes of the conventional cell."], "values": {"band_gap_eV": 2.16, "gap_type": "indirect", "valence_top_at": "near k = (0.03, 0.03, 0.26)", "conduction_bottom_at": "zone-boundary point k = (0.5, 0.5, 0.5)", "least_direct_gap_eV": 2.41, "least_direct_gap_at": "zone-boundary point k = (0.5, 0.5, 0.5)", "band_gap_with_spin_orbit_eV": 2.16, "least_direct_gap_with_spin_orbit_eV": 2.41}, "structure": {"cell": {"a": 7.387, "c": 10.592}, "sites": [["Cs", "4d", 0, 0.5, 0.25], ["Hg", "2a", 0, 0, 0], ["Pd", "2b", 0, 0, 0.5], ["Cl", "4e", 0, 0, 0.2225], ["Cl", "8h", 0.2775, 0.2775, 0]], "relaxed_in": "r²SCAN+rVV10", "starting_structure": "a measured one from the Crystallography Open Database"}, "ground_state": {"method": "r²SCAN+rVV10", "program": "dft", "energy_above_hull_meV_per_atom": 0, "band_gap_eV": 1.11, "band_gap_with_spin_orbit_eV": 1.11, "magnetic_order": "none"}, "run_times": {"this_property": ["HSE06 single point with band energies, 2 runs (10 atoms): 13 s (16 k-points, bands at 2 k-points) and 26 s (75 k-points, bands at 6 k-points) on 16 vCPUs (AMD EPYC).", "HSE06+SOC single point with band energies (10 atoms, 16 k-points, bands at 2 k-points): 72 s on 16 vCPUs (AMD EPYC).", "Together these used 30 vCPU-minutes."]}}